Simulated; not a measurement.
{"material": "amorphous Sc₀.₈Mg₀.₂O₁.₄ on GaN", "family": "amorphous insulators on GaN and silicon carbide", "design": {"channel": "GaN", "host": "Sc", "guest": "Mg", "share": 0.2, "nitrogen": 0}, "what": "one cell of amorphous Sc₀.₈Mg₀.₂O₁.₄", "formula": "Mg9Sc36O63", "method": "Quenched from the melt with the learned potential PET-MAD, which also gave the vibrations, and relaxed with its cell in r²SCAN (our DFT code). The gap with vibrations is from one snapshot, so its difference from the gap at rest is noisy. A gap is at Γ. It passes over one filled level for every 20 anions, and up to as many empty ones that are spread over fewer than ten atoms. Our DFT code is version 0.2.0, and VASP is version 6.6.1, in our patched build r10. PET-MAD gives forces in two ways, as the gradient of its energy and by a quicker direct prediction, which needn't agree with it. This cell was quenched with the gradient, and the glasses in the method's own check against measurements with the direct forces. The optical permittivity is from r²SCAN in VASP.", "check_against_measurements": {"summary": "Barriers for holes were compared with 18 photoemission values from three groups, mostly of simple oxides on GaN. A change of insulator within one group's values was 0.63 eV off, against 1.03 eV for predicting no change, but among the metal oxides alone it was hardly better than predicting no change. Barriers for electrons failed the same check (1.6 eV off, no better than no change), and oxynitrides, the interface's own dipole and the other properties are unchecked.", "properties": {"barrier for holes": {"bar": "missed, with an error in a change of 0.63 eV, where 0.5 was allowed and predicting no change gives 1.03", "least_change_taken_as_resolved": "0.65 eV"}}, "failed": {"barrier for electrons": "an error in a change of 1.63 eV, against a bar of 0.50 and 1.60 for predicting no change"}}, "known_limit": "Against 12 measured cases on GaN and SiC, ten of this method's conduction edges were within about 0.8 eV, as often high as low. MgO's was about 3 eV too low, and that of an oxide of Al and Ti 1.5 eV too high. So a change in the barrier for electrons between insulators was no better than predicting none.", "caveats": ["By our own rule, a cell is partly crystallised if its cations' strongest Bragg peak is over half a perfect crystal's. Glassy ones have 0.15 to 0.4 of it, and some lie between.", "The hybrid's gaps of these glasses can miss those of real films by about 2 eV either way. Silica's is 9.9 eV against a measured 8.9 (Afanas'ev and Stesmans, 2000), and MgO's barriers on GaN are 2.3 eV for holes and 0.1 for electrons, against a measured 1.2 and 2.8 (Supardan and colleagues, 2019)."], "quench_ps": 14.1, "partly_crystallised": false, "density_g_cm3": 3.504, "optical_permittivity_zz": 3.961, "gap_ev": {"r2scan": 4.374, "hse06": 5.531, "dielectric_dependent_pbe0": 6.309, "dielectric_dependent_pbe0_with_vibrations": 6.036}, "cations": {"Mg": {"anions_around": 5.0, "median_bond_angstrom": 2.03}, "Sc": {"anions_around": 5.667, "median_bond_angstrom": 2.09}}, "largest_force_left_ev_angstrom": 0.034, "structure_from_learned_potential": {"lattice_angstrom": [[11.056, 0.0, 0.0], [0.0, 11.056, 0.0], [0.0, 0.0, 11.056]], "sites_fractional": [["O", 0.8449, 0.0191, 0.8755], ["Mg", 0.6223, 0.2163, 0.7686], ["O", 0.1132, 0.588, 0.3968], ["O", 0.917, 0.1294, 0.1234], ["Sc", 0.4957, 0.0676, 0.0092], ["Mg", 0.7081, 0.6455, 0.3843], ["O", 0.0368, 0.205, 0.8656], ["Sc", 0.6322, 0.8893, 0.543], ["Mg", 0.159, 0.0205, 0.647], ["O", 0.5681, 0.3573, 0.8658], ["O", 0.1655, 0.9869, 0.0519], ["Sc", 0.211, 0.1549, 0.945], ["Sc", 0.8101, 0.2056, 0.2513], ["O", 0.9089, 0.8729, 0.0991], ["O", 0.6588, 0.16, 0.041], ["O", 0.428, 0.0171, 0.1878], ["Sc", 0.5602, 0.8803, 0.8219], ["Sc", 0.871, 0.5378, 0.9011], ["O", 0.7267, 0.0417, 0.2432], ["O", 0.2409, 0.3305, 0.8664], ["O", 0.3746, 0.5199, 0.9234], ["O", 0.8786, 0.9993, 0.6172], ["O", 0.9351, 0.7431, 0.6244], ["O", 0.1994, 0.716, 0.9147], ["O", 0.702, 0.3556, 0.2308], ["Sc", 0.1118, 0.3287, 0.7416], ["Sc", 0.051, 0.2242, 0.4555], ["O", 0.6904, 0.5687, 0.0084], ["O", 0.6434, 0.8936, 0.9965], ["O", 0.276, 0.8921, 0.3138], ["O", 0.6375, 0.062, 0.4907], ["O", 0.1696, 0.7435, 0.1536], ["O", 0.2898, 0.8057, 0.7044], ["Sc", 0.5654, 0.0452, 0.324], ["Sc", 0.4756, 0.5748, 0.5199], ["Sc", 0.8544, 0.4097, 0.6468], ["Sc", 0.1135, 0.7426, 0.6783], ["O", 0.5528, 0.5641, 0.3447], ["O", 0.65, 0.7559, 0.2295], ["O", 0.0176, 0.3994, 0.5413], ["Sc", 0.3728, 0.2537, 0.5111], ["O", 0.4836, 0.9129, 0.6495], ["Sc", 0.3358, 0.6463, 0.789], ["Sc", 0.5196, 0.3868, 0.294], ["O", 0.7851, 0.2389, 0.6858], ["O", 0.304, 0.0634, 0.5196], ["O", 0.6112, 0.6922, 0.5392], ["O", 0.8531, 0.6203, 0.286], ["Sc", 0.8849, 0.868, 0.7804], ["Mg", 0.2365, 0.8982, 0.8583], ["O", 0.7828, 0.8143, 0.4411], ["Sc", 0.0257, 0.7418, 0.0213], ["Sc", 0.2095, 0.4763, 0.512], ["Mg", 0.9731, 0.2628, 0.0183], ["O", 0.5524, 0.0656, 0.828], ["O", 0.7104, 0.8291, 0.7189], ["Sc", 0.1409, 0.3684, 0.2244], ["Sc", 0.9225, 0.1251, 0.7549], ["O", 0.4597, 0.529, 0.6996], ["Sc", 0.9421, 0.8767, 0.4975], ["O", 0.4219, 0.7262, 0.1331], ["O", 0.0601, 0.1696, 0.6283], ["Sc", 0.5832, 0.5405, 0.8496], ["Sc", 0.3897, 0.3665, 0.7703], ["O", 0.8756, 0.2036, 0.4164], ["O", 0.8331, 0.373, 0.0099], ["O", 0.9973, 0.8641, 0.3194], ["Sc", 0.3458, 0.8648, 0.5288], ["Sc", 0.0349, 0.9996, 0.1821], ["O", 0.4553, 0.2009, 0.3513], ["O", 0.3556, 0.6927, 0.4514], ["Mg", 0.7825, 0.1302, 0.54], ["O", 0.5163, 0.7086, 0.8724], ["O", 0.4895, 0.387, 0.126], ["O", 0.2029, 0.5801, 0.6675], ["Sc", 0.6427, 0.3366, 0.0402], ["Mg", 0.3388, 0.3673, 0.0309], ["Sc", 0.8376, 0.4929, 0.1574], ["Mg", 0.8284, 0.8111, 0.2572], ["Sc", 0.2905, 0.0724, 0.3291], ["Sc", 0.2854, 0.6227, 0.0582], ["O", 0.3773, 0.1947, 0.9989], ["O", 0.9672, 0.4379, 0.782], ["O", 0.7445, 0.5343, 0.7539], ["Sc", 0.7645, 0.6719, 0.6332], ["Sc", 0.7783, 0.0109, 0.0466], ["O", 0.3916, 0.9177, 0.955], ["O", 0.8039, 0.5297, 0.5145], ["Sc", 0.9505, 0.514, 0.402], ["O", 0.1118, 0.0995, 0.3207], ["O", 0.26, 0.3416, 0.6318], ["O", 0.9205, 0.7148, 0.8702], ["O", 0.26, 0.0649, 0.7873], ["Mg", 0.4181, 0.0706, 0.7078], ["Sc", 0.312, 0.8888, 0.1178], ["O", 0.1999, 0.314, 0.3912], ["O", 0.0681, 0.9067, 0.7675], ["O", 0.9593, 0.391, 0.2605], ["Sc", 0.5985, 0.7298, 0.0565], ["O", 0.3996, 0.4248, 0.454], ["O", 0.1393, 0.2594, 0.089], ["Sc", 0.1501, 0.7628, 0.3391], ["Sc", 0.4802, 0.7373, 0.3066], ["O", 0.4736, 0.2365, 0.6629], ["O", 0.1373, 0.8508, 0.5252], ["O", 0.2538, 0.4781, 0.1491], ["O", 0.9651, 0.5774, 0.0566], ["O", 0.5026, 0.8885, 0.406]]}, "structure_after_r2scan": {"lattice_angstrom": [[11.038, 0.281, 0.127], [0.281, 11.068, -0.115], [0.127, -0.115, 11.045]], "sites_fractional": [["O", 0.8394, 0.0212, 0.8772], ["Mg", 0.6191, 0.2163, 0.7666], ["O", 0.1179, 0.5961, 0.4051], ["O", 0.9088, 0.1215, 0.1284], ["Sc", 0.4984, 0.071, 0.0193], ["Mg", 0.7051, 0.6456, 0.3847], ["O", 0.0375, 0.1969, 0.8668], ["Sc", 0.6305, 0.8897, 0.5475], ["Mg", 0.1565, 0.0217, 0.6449], ["O", 0.566, 0.3559, 0.8704], ["O", 0.164, 0.9853, 0.0487], ["Sc", 0.215, 0.157, 0.9527], ["Sc", 0.7918, 0.1906, 0.2547], ["O", 0.9084, 0.8675, 0.0993], ["O", 0.658, 0.1597, 0.0625], ["O", 0.4251, 0.0186, 0.1945], ["Sc", 0.5535, 0.8842, 0.8251], ["Sc", 0.8714, 0.5347, 0.8992], ["O", 0.7296, 0.0185, 0.2485], ["O", 0.2477, 0.3262, 0.8666], ["O", 0.3761, 0.5222, 0.9165], ["O", 0.8736, 0.9987, 0.6188], ["O", 0.9388, 0.7413, 0.6244], ["O", 0.2021, 0.7211, 0.917], ["O", 0.7105, 0.3599, 0.2283], ["Sc", 0.1143, 0.3117, 0.7454], ["Sc", 0.0438, 0.2256, 0.4473], ["O", 0.6912, 0.569, 0.9995], ["O", 0.6406, 0.8949, 0.9973], ["O", 0.2761, 0.8929, 0.3086], ["O", 0.6377, 0.059, 0.493], ["O", 0.1675, 0.7449, 0.1539], ["O", 0.2888, 0.8123, 0.7052], ["Sc", 0.5634, 0.0398, 0.3275], ["Sc", 0.4693, 0.5815, 0.518], ["Sc", 0.8566, 0.4058, 0.6405], ["Sc", 0.1183, 0.7498, 0.6729], ["O", 0.5521, 0.5674, 0.3477], ["O", 0.6459, 0.7566, 0.2282], ["O", 0.0251, 0.4014, 0.5287], ["Sc", 0.3799, 0.2538, 0.5012], ["O", 0.4797, 0.9199, 0.6548], ["Sc", 0.3414, 0.6571, 0.7917], ["Sc", 0.5267, 0.392, 0.2924], ["O", 0.7837, 0.2407, 0.6879], ["O", 0.3069, 0.0662, 0.5123], ["O", 0.606, 0.6924, 0.5448], ["O", 0.8513, 0.6209, 0.2819], ["Sc", 0.8805, 0.8656, 0.7814], ["Mg", 0.2274, 0.9064, 0.8629], ["O", 0.7812, 0.8064, 0.4484], ["Sc", 0.025, 0.733, 0.0195], ["Sc", 0.2063, 0.4785, 0.5195], ["Mg", 0.9666, 0.2476, 0.0219], ["O", 0.5494, 0.0724, 0.8345], ["O", 0.7086, 0.8317, 0.7202], ["Sc", 0.1524, 0.3606, 0.2205], ["Sc", 0.9212, 0.1208, 0.7563], ["O", 0.4656, 0.5306, 0.6958], ["Sc", 0.9396, 0.8737, 0.4985], ["O", 0.4218, 0.7256, 0.1288], ["O", 0.0526, 0.1706, 0.622], ["Sc", 0.5843, 0.5377, 0.8458], ["Sc", 0.3841, 0.3776, 0.7592], ["O", 0.8661, 0.2074, 0.4162], ["O", 0.837, 0.3715, 0.0069], ["O", 0.9937, 0.858, 0.3212], ["Sc", 0.349, 0.8732, 0.53], ["Sc", 0.0308, 0.9883, 0.1819], ["O", 0.4911, 0.2159, 0.3516], ["O", 0.3522, 0.704, 0.4465], ["Mg", 0.7785, 0.1312, 0.5419], ["O", 0.5154, 0.7104, 0.8707], ["O", 0.4983, 0.4, 0.1239], ["O", 0.216, 0.5862, 0.6664], ["Sc", 0.6515, 0.3386, 0.0399], ["Mg", 0.3593, 0.3721, 0.0207], ["Sc", 0.8499, 0.4849, 0.1612], ["Mg", 0.821, 0.8154, 0.2607], ["Sc", 0.2739, 0.0772, 0.3288], ["Sc", 0.2867, 0.6221, 0.0598], ["O", 0.3726, 0.1965, 0.0206], ["O", 0.9701, 0.4303, 0.7734], ["O", 0.7479, 0.5329, 0.7495], ["Sc", 0.7646, 0.672, 0.6308], ["Sc", 0.777, 0.0032, 0.0486], ["O", 0.3921, 0.9265, 0.9539], ["O", 0.8059, 0.5295, 0.5113], ["Sc", 0.9562, 0.526, 0.4014], ["O", 0.095, 0.0858, 0.3235], ["O", 0.2566, 0.3379, 0.6282], ["O", 0.9201, 0.7127, 0.8704], ["O", 0.2538, 0.0691, 0.7854], ["Mg", 0.4153, 0.0802, 0.714], ["Sc", 0.3135, 0.8915, 0.1162], ["O", 0.2178, 0.2752, 0.3754], ["O", 0.0617, 0.9124, 0.7668], ["O", 0.9753, 0.3972, 0.2677], ["Sc", 0.6002, 0.7298, 0.0537], ["O", 0.3892, 0.4317, 0.4534], ["O", 0.1254, 0.2491, 0.0931], ["Sc", 0.1569, 0.7643, 0.3412], ["Sc", 0.4761, 0.7418, 0.3036], ["O", 0.4738, 0.2392, 0.6603], ["O", 0.1369, 0.8604, 0.5256], ["O", 0.2546, 0.4727, 0.1399], ["O", 0.9682, 0.5703, 0.0513], ["O", 0.5024, 0.8883, 0.4108]]}, "run_times": ["r²SCAN and HSE06 on the channel's crystal in our DFT code (4 atoms): 11 s on 16 vCPUs (Intel Xeon).", "melt and quench of the insulator on the channel with PET-MAD, 10 runs (297 atoms): 1,255 to 1,666 s each on 16 vCPUs (AMD EPYC, Intel Xeon).", "r²SCAN relaxation of the stack in our DFT code, 10 runs (387 atoms): 431 to 1,606 s each on 16 vCPUs (Intel Xeon).", "melt, quench and vibrations of the glass with PET-MAD, on its energy's gradient, 6 runs (108 atoms): 2,770 to 3,437 s each on 4 vCPUs (AMD EPYC).", "r²SCAN relaxation of the glass in our DFT code, 6 runs (108 atoms): 99 to 221 s each on 16 vCPUs (AMD EPYC, Intel Xeon).", "levels of the glass in our DFT code, once with HSE06 and twice with dielectric-dependent PBE0, 6 runs (108 atoms): 236 to 612 s each on 16 vCPUs (AMD EPYC, Intel Xeon)."]}